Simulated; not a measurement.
{"formula": "Ag2HgSiSe2S2", "space_group": "C2", "property": "quasiparticle band gap", "method": {"name": "G₀W₀ from r²SCAN with the DFT code's correction for the incomplete basis, without phonons or spin–orbit coupling, but for the values that name the coupling", "program": "The DFT code, with the basis correction from", "known_error": "In our tests on 29 compounds of Ag, G₀W₀ from r²SCAN with the basis correction and the self-energy's diagonal alone missed 16 measured band gaps by 0.2 eV on average (by 7% in the median) and by 0.4 at worst, and was too wide in 4 and too narrow in 12. It lay from 0.27 eV below to 0.70 eV above the 13 measured optical gaps, which excitons can lower, and differed from them by 9% in the median. Spin–orbit coupling was included in those tests."}, "notes": ["For the gap with spin–orbit coupling, each band edge is moved as the coupling moves it in r²SCAN.", "Coordinates of k are in the reciprocal axes of the conventional cell."], "values": {"band_gap_eV": 1.43, "gap_type": "indirect", "valence_top_at": "near k = (0, 0.44, 0.5)", "conduction_bottom_at": "Γ", "least_direct_gap_eV": 1.58, "least_direct_gap_at": "Γ", "numerical_error_eV": 0.25, "quasiparticle_weight_at_valence_top": 0.75, "quasiparticle_weight_at_conduction_bottom": 0.78, "gap_between_the_same_states_in_r²SCAN_eV": 0.65, "gap_between_the_same_states_with_bare_exchange_eV": 6.8, "band_gap_with_spin_orbit_eV": 1.41, "valence_top_with_spin_orbit_at": "near k = (0.02, 0.44, −0.5)", "least_direct_gap_with_spin_orbit_eV": 1.55}, "structure": {"cell": {"a": 13.01, "b": 5.686, "c": 5.719, "beta": 115.34}, "sites": [["Ag", "4c", 0.2474, 0, 0.2932], ["Hg", "2a", 0, 0.567, 0], ["Si", "2b", 0, 0.0476, 0.5], ["Se", "4c", 0.1254, 0.8135, 0.8263], ["S", "4c", 0.1044, 0.2489, 0.3724]], "relaxed_in": "r²SCAN", "starting_structure": "a calculated one from the Open Quantum Materials Database"}, "ground_state": {"method": "r²SCAN", "program": "dft", "energy_above_hull_meV_per_atom": 37, "band_gap_eV": 0.65, "band_gap_with_spin_orbit_eV": 0.62, "magnetic_order": "none"}, "notes_on_the_results": {"notes": ["On 72 k-points, with the screening and the empty bands cut off at 100 eV, G₀W₀'s gap is an unconverged 1.22 eV between the final edge states. Extrapolating the mesh, from 30 and 72 points, changes that by +0.04 eV. The DFT code's own correction for the incomplete basis, taken from two further runs on that finer mesh, one without it and one with it and with the program's own choice of bands and screening cutoff, changes it by +0.17 eV. An edge lies between the mesh's points, where the correction is interpolated. The numerical error is about ±0.25 eV, mostly from the basis. The basis's share of that error isn't measured for this crystal, but is taken as 40% of the correction, and at least 0.25 eV.", "The compact d levels of Ag converge very slowly with the basis in GW, so where they form a band edge, the gap rests on the DFT code's correction for that basis, and may be off by a few tenths of an eV.", "As is usual, this G₀W₀ takes only the self-energy's diagonal, and linearises the quasiparticle equation. The weights Z are from the runs without the basis correction.", "The DFT code gives the quasiparticle levels and their correction for the basis, and our own scripts extrapolate them in k-points and interpolate them onto a denser mesh of k-points."]}, "run_times": {"this_property": ["G₀W₀@r²SCAN quasiparticle energies with their ground state (8 atoms, 30 k-points, 487 bands, 100 eV screening cutoff): 52 s on 4 vCPUs (Intel Xeon).", "G₀W₀@r²SCAN quasiparticle energies with their ground state (8 atoms, 72 k-points, 487 bands, 100 eV screening cutoff): 36 s on 16 vCPUs (AMD EPYC).", "r²SCAN single point with band energies, 2 runs (8 atoms, 128 k-points): 11 s (bands at 1 k-point) and 13 s (bands at 24 k-points) on 4 vCPUs (AMD EPYC).", "G₀W₀@r²SCAN quasiparticle energies without the basis correction, with their ground state (8 atoms, 72 k-points, 487 bands, 100 eV screening cutoff): 6.0 min on 4 vCPUs (Intel Xeon).", "G₀W₀@r²SCAN quasiparticle energies with the basis correction, with their ground state (8 atoms, 72 k-points, 304 bands, 100 eV screening cutoff): 4.1 min on 4 vCPUs (Intel Xeon).", "r²SCAN+SOC single point with band energies (8 atoms, 75 k-points, with a search for the band edges over many further k-points): 15 s on 16 vCPUs (AMD EPYC).", "Together these used 59 vCPU-minutes."]}}